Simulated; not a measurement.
{"formula": "La3Mg2Pt2AuIn", "space_group": "Amm2", "property": "electric field gradients and quadrupole couplings", "method": {"name": "r²SCAN", "program": "dft", "known_error": "These runs use's own PAW data, which differ from the ground state's."}, "notes": ["The gradients are for atoms at rest. Vzz is the tensor's principal value of largest size. A coupling is the size of eQVzz/h, for the isotope's tabulated quadrupole moment Q (Stone, IAEA, INDC(NDS)-0833, 2021). A site's number counts its element's sites in the structure's order.", "Spin–orbit coupling is left out, which can move the gradients at and beside Pt, Au and In. In our tests it moved some heavy elements' by next to nothing, and Bi's in Bi₂Se₃ by over half.", "We haven't compared a gradient at Pt with measurement, so the known error doesn't cover it."], "caution": "Some of these results are doubtful; see the notes after them.", "values": {"sites": {"La1": {"Vzz_1e21_V_per_m2": 4.24, "asymmetry": 0.71, "isotope": "139La", "quadrupole_coupling_size_MHz": 21.1, "highest_NQR_line_MHz": 4.28}, "La2": {"Vzz_1e21_V_per_m2": -7.19, "asymmetry": 0.18, "isotope": "139La", "quadrupole_coupling_size_MHz": 35.8, "highest_NQR_line_MHz": 7.65}, "Mg": {"Vzz_1e21_V_per_m2": 0.69, "asymmetry": 0.15, "isotope": "25Mg", "quadrupole_coupling_size_MHz": 3.32, "highest_NQR_line_MHz": 0.991}, "Pt": {"Vzz_1e21_V_per_m2": 31.5, "asymmetry": 0.3}, "Au": {"Vzz_1e21_V_per_m2": -5.87, "asymmetry": 0.37, "Vzz_axis": "along b", "isotope": "197Au", "quadrupole_coupling_size_MHz": 77.7, "highest_NQR_line_MHz": 39.7}, "In": {"Vzz_1e21_V_per_m2": -2.91, "asymmetry": 0.81, "isotope": "115In", "quadrupole_coupling_size_MHz": 54.3, "highest_NQR_line_MHz": 8.55}}}, "structure": {"cell": {"a": 4.192, "b": 13.377, "c": 7.757}, "sites": [["La", "2a", 0, 0, 0], ["La", "4d", 0, 0.2079, 0.3626], ["Mg", "4e", 0.5, 0.1214, 0.694], ["Pt", "4e", 0.5, 0.1685, 0.0694], ["Au", "2a", 0, 0, 0.5919], ["In", "2b", 0.5, 0, 0.335]], "relaxed_in": "r²SCAN", "starting_structure": "a calculated one from the Open Quantum Materials Database"}, "ground_state": {"method": "r²SCAN", "program": "dft", "energy_above_hull_meV_per_atom": 0, "magnetic_order": "none"}, "notes_on_the_results": {"notes": ["By Löwdin's projections in the DFT code, Au's d orbitals hold 9.67 electrons, and dxy + dx²−y² − (dxz + dyz)/2 − dz² is −0.02, with z along the axis of Vzz. These counts move charge from anions to cations, so they compare only between sites with like neighbours, and to about 0.03 electron. A positive imbalance makes Vzz more positive, but uneven p orbitals, which aren't counted, often outweigh it.", "The gradient at Pt is what is left of large parts that cancel.", "The gradient at Au is less sure than the known error says. Those of linear gold(I) were 11 to 38% too small, and those of square-planar gold(III) up to 1.9 mm/s off, most of all where the measured one is near zero.", "At La1, La2, Mg, Pt and In, a coarser mesh of k-points may change the gradient by up to a quarter, or by 0.04 × 10²¹ V/m² where it is small.", "Where the asymmetry is near 1, Vzz's sign and axis say little."]}, "run_times": {"this_property": ["r²SCAN single point with electric field gradients (9 atoms, 1,920 k-points): 3.2 min on 16 vCPUs (Intel Xeon).", "r²SCAN single point with electric field gradients on a coarser k-mesh as a check (9 atoms, 864 k-points): 77 s on 4 vCPUs (Intel Xeon).", "r²SCAN single point (9 atoms, 384 k-points): 81 s on 4 vCPUs (AMD EPYC).", "Together these used 61 vCPU-minutes."]}}